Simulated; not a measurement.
{"material": "perovskite SrHfO₃, stress-free", "wanted": "its permittivity, soft modes and gap, as a capacitor's dielectric", "series": ["perovskite SrMO₃, stress-free: M changes", "perovskite AHfO₃, stress-free: A changes"], "method": "Plane-wave PAW DFT in VASP 6.6.1 (a patched build, r10), at 0 K and without spin, in a neutral periodic cell, Sr₄Hf₄O₁₂. It has a cutoff of 600 eV, mostly the GW potentials, a correction for Pulay stress, and 16 k-points, moved a quarter of a step off Γ. The learned potential PET-MAD searched for distortions from 34 shaken starts, and PBEsol relaxed its lowest minimum. Each functional relaxed the atoms and the lattice itself, and went on downhill wherever a vibration at Γ was unstable, alone or with a strain, whose stiffness was taken from the learned potential. So only distortions with this cell's period were tried. Force constants are by central differences: along all 57 directions in PBEsol, and along the soft and polar ones (10 in r²SCAN+rVV10 and 12 in the LDA) in the others, with PBEsol's between the rest. Optical permittivities and Born charges are by perturbation theory, which VASP doesn't have for meta-GGAs. So each permittivity that is labelled r²SCAN+rVV10 has that functional's structure and forces, but PBEsol's optical part and Born charges on that structure. For fields of 1 MV/cm, the atoms are relaxed at fixed strain under the field's forces on their zero-field Born charges, with the symmetry that the field leaves. Gaps are on a finer mesh through Γ. A hybrid's is for the r²SCAN+rVV10 structure, as PBEsol's gap there plus the hybrid's change from it on a coarse mesh. The dielectric-dependent hybrid is PBE0 with its share of exact exchange set to 1 over PBEsol's mean optical permittivity there.", "definitions": "Permittivities are relative and at fixed strain, for one domain with classical ions at 0 K, and have no part from moving walls, hopping defects or carriers. a, b and c are the conventional axes of the ideal perovskite structure, as this cell deforms them. Where it shears them, values along a, b and c are along the three perpendicular directions that lie nearest to them. A mean is a third of the trace. A numerical range is for every force constant being 0.1 eV/Å² stiffer or softer, and a permittivity is given as over a value where a direction that carries a dipole is too flat to resolve. The permittivity between two fields is the change in electric displacement over the change in field, each applied to the relaxed cell. An axis's soft mode is the lowest transverse vibration that gives at least a tenth of the ions' permittivity along it, or else the one that gives most. Where several give about a tenth, a slight change in the forces can change which that is. A negative frequency is an imaginary one. A polar distortion is one that allows a polarisation which the ions on their ideal sites wouldn't, and may be only a dopant's off-centring. Shifts are from the nearest ideal sites, less the anions' mean shift. Their polarisation has no part from the electrons, and includes that of the atoms that move around a dopant or vacancy, which isn't ferroelectricity. Space groups hold within 0.012 Å, and coordinations are Hoppe's effective ones. A cell's framework is the bonds of the cations on Hf's sites, up to 1.3 times each one's mean length. The cell counts as its phase while it keeps most of the ideal framework's bonds, gains few others, and keeps roughly its shape, so it may be tilted, distorted, or rebuilt around a dopant.", "known_errors": ["Against measurements, where the first method is judged by marks that were set beforehand. In these checks alone, a cell with any polar distortion counts as having a 1/ε of 0, since none of the measured crystals is ferroelectric.", "1/ε of zirconates, hafnates, scandates and like perovskites at room temperature, in r²SCAN+rVV10, PBEsol and the LDA: 22 values are off by a mean 10%, 13% and 11%, or with signs −2.5%, −8% and −2.3% (mark 20%). That passes.", "1/ε between undoped oxides or their axes, in r²SCAN+rVV10, PBEsol and the LDA: 20 changes are off by 23%, 24% and 26% of their mean size (mark 50%); the sign is right in 20, 20 and 20 of 20 (mark 80%). That passes. Scored again afterwards, with each polar cell's own permittivity: 20 changes are off by 24%, 26% and 26% of their mean size; the sign is right in 20, 19 and 20 of 20.", "The permittivity in a field has no check against measurements for such oxides.", "Undoped oxides' soft modes at room temperature, in r²SCAN+rVV10, PBEsol and the LDA: 11 values are off by a mean 17%, 27% and 15%, or with signs −14%, −27% and −9% (mark 15%). That misses.", "Undoped oxides' lattice constants at room temperature, in r²SCAN+rVV10, PBEsol and the LDA: 12 values are off by a mean 0.2%, 0.3% and 1.2%, or with signs −0.2%, −0.3% and −1.2% (mark 0.5%). That passes.", "Undoped oxides' optical permittivity, which for the first method is PBEsol's on its structure, in r²SCAN+rVV10, PBEsol and the LDA: 7 values are off by a mean 15%, 16% and 15%, or with signs 15%, 16% and 15% (mark 10%). That misses.", "Undoped oxides' gaps, mostly optical ones, in HSE06, the dielectric-dependent hybrid, r²SCAN+rVV10, PBEsol and the LDA: 18 values are off by a mean 8%, 6%, 29%, 42% and 40%, or with signs −2.6%, 3.0%, −29%, −42% and −40% (mark 10%); 11 changes are off by 38%, 20%, 38%, 48% and 43% of their mean size (mark 50%); the sign is right in 10, 11, 10, 9 and 10 of 11 (mark 80%). That passes.", "A ferroelectric cell's permittivity is that of one frozen domain. So a dopant or strain that makes it more polar can lower it here, and yet raise it at room temperature, by bringing the Curie point nearer. No such permittivity has a check against measurements.", "A finer k-mesh moved a soft mode's force constant by up to 0.1 eV/Å² in rutile, anatase and SrTiO₃, which is about 3% of a permittivity of 100, and 30% of one of 1,000. Equivalent axes can differ by as much. Four cases were repeated whole on finer meshes, which moved their gaps by under 1%.", "In the first 63 repeats in Quantum ESPRESSO, with other potentials, PBEsol's 1/ε differed by a median 3%. Soft crystals differed more: KTaO₃'s permittivity was about 330 here and 2,500 there, and BaO's 109 and 75.", "The learned potential slightly favours polar forms. Of the first 135 cells that were searched again from another seed, two ended lower, by 1 and 4 meV per formula unit. "], "static_permittivity_along_a_b_c": {"r²SCAN+rVV10": [27.2, 27.2, 28.1], "PBEsol": [29.3, 29.3, 31.4], "LDA": [27.1, 27.1, 29.2]}, "mean_static_permittivity": {"r²SCAN+rVV10": 27.5, "PBEsol": 30.0, "LDA": 27.8}, "principal_static_permittivities": {"r²SCAN+rVV10": [25.2, 28.1, 29.1], "PBEsol": [27.6, 31.0, 31.4], "LDA": [25.7, 28.4, 29.2]}, "optical_permittivity_along_a_b_c": {"PBEsol on the r²SCAN+rVV10 structure": [4.45, 4.45, 4.42], "PBEsol": [4.45, 4.45, 4.42], "LDA": [4.47, 4.47, 4.44]}, "along c (the most polarisable axis in PBEsol)": {"static_permittivity's_numerical_range": {"r²SCAN+rVV10": [27.5, 28.8], "PBEsol": [30.6, 32.4], "LDA": [28.4, 30.0]}, "permittivity_between_fields_of_±1_MV_per_cm": {"r²SCAN+rVV10": 28.1, "PBEsol": 31.4, "LDA": 29.2}, "polarisation_gained_in_each_field_uC_per_cm2": {"r²SCAN+rVV10": [2.4, 2.4], "PBEsol": [2.69, 2.69], "LDA": [2.5, 2.5]}, "energy_stored_in_each_field_J_per_cm3": {"r²SCAN+rVV10": [1.2, 1.2], "PBEsol": [1.34, 1.34], "LDA": [1.25, 1.25]}}, "soft_mode_along_a_b_c_per_cm": {"r²SCAN+rVV10": [135, 135, 132], "PBEsol": [132, 132, 123], "LDA": [190, 190, 129]}, "its_share_of_the_ions'_permittivity": {"r²SCAN+rVV10": [0.12, 0.12, 0.24], "PBEsol": [0.11, 0.11, 0.26], "LDA": [0.2, 0.2, 0.24]}, "the_cell's_lowest_and_highest_optical_vibration_per_cm": {"PBEsol": [84, 809]}, "gap_eV": {"r²SCAN+rVV10": 4.78, "PBEsol": 4.18, "LDA": 4.14, "HSE06": 5.86, "dielectric-dependent hybrid": 6.39}, "dielectric-dependent_hybrid's_share_of_exact_exchange": 0.225, "space_group": {"r²SCAN+rVV10": "Pnma", "PBEsol": "Pnma", "LDA": "Pnma"}, "a_b_c_A": {"r²SCAN+rVV10": [4.078, 4.078, 4.071], "PBEsol": [4.074, 4.074, 4.065], "LDA": [4.04, 4.04, 4.03]}, "angles_deg": {"r²SCAN+rVV10": [90.0, 90.0, 90.3], "PBEsol": [90.0, 90.0, 90.4], "LDA": [90.0, 90.0, 90.5]}, "volume_per_formula_unit_A3": {"r²SCAN+rVV10": 67.69, "PBEsol": 67.49, "LDA": 65.78}, "mean_polar_shift_of_Hf_along_a_b_c_A": {"r²SCAN+rVV10": [0.0, 0.0, 0.0], "PBEsol": [0.0, 0.0, 0.0], "LDA": [0.0, 0.0, 0.0]}, "mean_angle_at_the_anions_that_join_octahedra_deg": {"r²SCAN+rVV10": 157.5, "PBEsol": 156.4, "LDA": 155.5}, "what_explains_them_in_r²SCAN+rVV10": {"by_element": {"Sr": {"mean_bond_A": 2.687, "shortest_bond_A": 2.518, "coordination": 8.2, "largest_shift_A": 0.16, "mean_PBEsol_born_charge_along_a_b_c_e": [2.52, 2.52, 2.47]}, "Hf": {"mean_bond_A": 2.078, "shortest_bond_A": 2.077, "coordination": 6.0, "largest_shift_A": 0.0, "mean_PBEsol_born_charge_along_a_b_c_e": [5.71, 5.71, 5.73]}, "O": {"largest_shift_A": 0.41, "mean_PBEsol_born_charge_along_a_b_c_e": [-2.75, -2.75, -2.73]}}, "framework's_bonds": {"ideal": 24, "lost": 0, "new": 0}, "valence_edge": {"over_the_mean_potential_at_the_oxygen_cores_eV": 121.5, "elements'_shares": {"O": 0.93}}, "conduction_edge": {"over_the_mean_potential_at_the_oxygen_cores_eV": 126.28, "elements'_shares": {"Hf": 0.83, "Sr": 0.11, "O": 0.06}}}, "second_code": {"method": "PBEsol in Quantum ESPRESSO 7.5, with PseudoDojo's norm-conserving potentials at 100 Ry, on VASP's PBEsol structure and k-points. It has its own optical permittivity, Born charges and forces, with the ions free only along VASP's responses to fields. A negative inverse means that this structure is unstable there.", "1000_over_each_principal_static_permittivity": {"VASP": [31.8, 32.3, 36.2], "Quantum ESPRESSO": [30.4, 30.6, 34.2]}, "mean_optical_permittivity": {"VASP": 4.44, "Quantum ESPRESSO": 4.39}, "its_pressure_less_VASP's_GPa": -1.8}, "wholly_in_r²SCAN+rVV10": {"method": "The same structure and force constants, with r²SCAN+rVV10's own optical permittivity and Born charges, from finite fields on a k-mesh of their own. In tests in PBEsol, such meshes made the optical permittivity 2 to 3% too low.", "static_permittivity_along_a_b_c": [26.4, 26.4, 27.3], "optical_permittivity_along_a_b_c": [4.07, 4.07, 4.04]}, "r²SCAN+rVV10_structure": {"cell_A": [[4.069, 4.069, 0.0], [4.087, -4.087, 0.0], [0.0, 0.0, -8.142]], "fractional_positions": {"Sr": "0.9944 0.9735 0.5000; 0.0056 0.0265 0.0000; 0.5056 0.4735 0.5000; 0.4944 0.5265 0.0000", "Hf": "0.0000 0.5000 0.7500; 0.0000 0.5000 0.2500; 0.5000 0.0000 0.7500; 0.5000 0.0000 0.2500", "O": "0.0700 0.5151 0.5000; 0.9300 0.4849 0.0000; 0.2830 0.2829 0.7868; 0.4300 0.0151 0.5000; 0.2830 0.2829 0.2132; 0.5700 0.9849 0.0000; 0.2170 0.7829 0.7868; 0.2170 0.7829 0.2132; 0.7830 0.2171 0.7132; 0.7170 0.7171 0.7132; 0.7830 0.2171 0.2868; 0.7170 0.7171 0.2868"}}, "run_times": ["a search with the learned potential PET-MAD, 4 runs (10 to 20 atoms): 28 to 64 s each on 16 vCPUs (AMD EPYC).", "PBEsol permittivity and Born charges by perturbation theory in Quantum ESPRESSO (20 atoms): 1,299 s on 16 vCPUs (AMD EPYC).", "PBEsol forces on displaced atoms in Quantum ESPRESSO, 3 runs (20 atoms): 293 to 375 s each on 16 vCPUs (AMD EPYC)."]}